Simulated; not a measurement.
{"formula": "CoPt", "space_group": "P4/mmm", "property": "a calculation that gave no result", "of": {"calculation": "a search for hops corrected by DFT", "settings": {"ion": "Co", "by": "vacancy", "directions": 1}}, "method": {"name": "a search for hops corrected by DFT, for the crystal as relaxed in r²SCAN", "program": "UPET 0.3.1, and the DFT code"}, "notes": ["The remaining notes are on the crystal's structure and ground state.", "r²SCAN puts the magnetic metals Cr, Fe and Co too low in energy beside many of their compounds, so one that has been made can seem unstable, most of all where that element is among its competing phases.", "r²SCAN can give a metal moments that are too large, or that the real one lacks, and can choose the wrong order."], "structure": {"cell": {"a": 2.675, "c": 3.732}, "sites": [["Co", "1a", 0, 0, 0], ["Pt", "1d", 0.5, 0.5, 0.5]], "relaxed_in": "r²SCAN", "starting_structure": "a measured one from the Crystallography Open Database"}, "ground_state": {"method": "r²SCAN", "program": "dft", "energy_above_hull_meV_per_atom": 3, "magnetic_order": "ferromagnetic"}, "notes_on_the_results": {"notes": ["No barrier is given for Co by vacancies, since one candidate hop was only screened, and not followed to its saddle, and the learned potential errs too much for this defect to be sure that this hop isn't the lowest. The search ran in the learned potential PET-OMat, in a supercell of 64 atoms that repeats every 10.6 Å, with the crystal's lattice held. The vacancy is neutral, since the crystal is a metal. Energies are counted from the vacancy's lowest form, and the potential's values, with the same correction for the cell's size, are in brackets. Those come from structures that the potential relaxed and DFT didn't. The hop calculated in r²SCAN is one of 2.68 Å along a, with its saddle at 1.08 eV (1.30). For the lowest vacancy, DFT's energy is that of a structure which the potential relaxed and DFT didn't. The potential's own energies, on structures that it relaxed and DFT didn't, give 1.30 eV. Taken as they stand, DFT's give a path in the ab plane at 1.08 eV, which includes +0.17 eV for the cell's size, from structures that the potential relaxed and DFT didn't. That figure fails a check, so it may be far off, and doesn't count as a value. For such a defect a potential can be much farther from DFT than for a simple ion in a salt. In the supercell the potential has 1.14 eV for the saddle that limits its own easiest path, and on the same structures, with no atom moved, a second potential, MACE-MPA-0, has 1.18 eV."]}, "run_times": {"this_calculation": ["The learned potential PET-OMat, relaxations and nudged elastic bands for a vacancy's hops (63 atoms, at least 1 path, minima and saddles relaxed again with 255 atoms): 10 min on 16 vCPUs (AMD EPYC).", "The learned potential PET-OMat, finite-difference Hessian to precondition DFT's steps, 2 runs (63 atoms): 26 to 30 s each on 4 vCPUs (Intel Xeon).", "r²SCAN single point, with its SCF unconverged (63 atoms, 75 k-points, spin-polarised): 30 min on 16 vCPUs (Intel Xeon).", "r²SCAN single point (63 atoms, 75 k-points, spin-polarised): 23 min on 32 vCPUs (AMD EPYC).", "r²SCAN single point, 2 runs (63 atoms, 75 k-points, spin-polarised): 40 to 44 min each on 16 vCPUs.", "Together these used 45 vCPU-hours."]}}